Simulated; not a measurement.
{"formula": "Ag6TeF12", "space_group": "R-3", "property": "Bader charges", "method": {"name": "r²SCAN, with Bader's analysis of the density", "program": "our DFT code", "known_error": "In our tests on over 100 crystals, our DFT code's and VASP's mean charges of an element differed by 0.01 e in the median, and by about 0.3 e at most, in perchlorates, where our DFT code's match a calculation with all the electrons."}, "notes": ["A Bader charge is not an oxidation state: in a salt it's usually smaller, and in an alloy it also counts how the atoms share the space.", "Our own script averages the atoms' charges, and gives any maximum of the density on a bond between two like atoms of a non-metal or metalloid to those atoms.", "Electrons between the atoms, as in an electride, count as an atom's unless the density has a maximum there.", "The values leave out spin–orbit coupling.", "The remaining notes are on the crystal's structure and ground state.", "Without a U, r²SCAN can turn an insulating oxide or halide with moments into a metal.", "r²SCAN can give a metal moments that are too large, or that the real one lacks, and can choose the wrong order."], "structure": {"cell": {"a": 10.251, "c": 9.715}, "sites": [["Ag", "18f", 0.036, 0.246, 0.643], ["Te", "3a", 0, 0, 0], ["F", "18f", 0.0154, 0.231, 0.399], ["F", "18f", 0.0511, 0.185, 0.8796]], "relaxed_in": "r²SCAN", "starting_structure": "a calculated one from the Alexandria database"}, "values": {"mean_charges_e": {"Ag": 0.96, "Te": 2.8, "F": -0.71}, "mean_basin_volumes_Å3": {"Ag": 18.6, "Te": 12.7, "F": 14.2}}, "ground_state": {"method": "r²SCAN", "program": "our DFT code", "energy_above_hull_meV_per_atom": 73, "magnetic_order": "ferromagnetic"}, "notes_on_the_results": {"notes": ["The remaining notes are on the crystal's structure and ground state.", "The ground state's Fermi level lies about 0.3 eV below a gap of about 2.2 eV, with 2 holes between them for every 19 atoms."]}, "run_times": {"this_property": ["Our DFT code, r²SCAN single point with Bader charges (19 atoms, 324 k-points, spin-polarised): 54 s on 16 vCPUs (AMD EPYC)."]}}